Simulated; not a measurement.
{"formula": "C21H21ClSn", "space_group": "R3", "property": "band gap", "method": {"name": "HSE06, without phonons or spin–orbit coupling, but for the values that name the coupling", "program": "dft", "known_error": "In our tests on crystals of molecules or rare-gas atoms, HSE06's gap was 2 to 4.6 eV narrower than our G₀W₀'s and 3.8 narrower than one measured band gap, though 0.3 above one edge of absorption."}, "notes": ["HSE06's band edges were sought on its k-mesh, at points where the ground state's bands lie at or near their edges, and where its own levels pointed to a narrower gap. So a place that symmetry doesn't fix is usually taken from those bands, and is only rough.", "The change that spin–orbit coupling makes to the gap is from HSE06 made self-consistent with it.", "Coordinates of k are in the reciprocal axes of the conventional cell."], "structure": {"cell": {"a": 16.713, "c": 5.742}, "sites": [["Sn", "3a", 0, 0, -0.0163], ["C", "9b", 0.0079, 0.516, 0.9001], ["C", "9b", 0.0136, 0.4539, 0.5268], ["C", "9b", 0.058, 0.8576, 0.9673], ["C", "9b", 0.0689, 0.8239, 0.1808], ["C", "9b", 0.0941, 0.5355, 0.4745], ["C", "9b", 0.1385, 0.1115, 0.9142], ["C", "9b", 0.14, 0.3632, 0.0742], ["H", "9b", 0.0125, 0.7962, 0.3057], ["H", "9b", 0.0824, 0.2054, 0.6408], ["H", "9b", 0.0796, 0.3485, 0.7346], ["H", "9b", 0.1503, 0.1044, 0.7304], ["H", "9b", 0.1388, 0.426, 0.115], ["H", "9b", 0.1574, 0.7989, 0.4003], ["H", "9b", 0.1852, 0.0994, 0.0219], ["Cl", "3a", 0, 0, 0.4071]], "relaxed_in": "r²SCAN+rVV10", "starting_structure": "a measured one from the Crystallography Open Database"}, "values": {"band_gap_eV": 4.46, "gap_type": "indirect", "valence_top_at": "Γ", "conduction_bottom_at": "near k = (0.06, −0.01, 0.33)", "least_direct_gap_eV": 4.5, "least_direct_gap_at": "near k = (0.06, −0.01, 0.33)", "band_gap_with_spin_orbit_eV": 4.43, "least_direct_gap_with_spin_orbit_eV": 4.47}, "ground_state": {"method": "r²SCAN+rVV10", "program": "dft", "energy_above_hull_meV_per_atom": 148, "band_gap_eV": 3.77, "band_gap_with_spin_orbit_eV": 3.74, "magnetic_order": "none"}, "notes_on_the_results": {"notes": ["The remaining notes are on the crystal's structure and ground state.", "Its volume ends 6% smaller than in the measured structure from which it began. The calculation leaves out thermal and zero-point expansion."]}, "run_times": {"this_property": ["HSE06 single point with band energies, 2 runs (44 atoms): 54 s (7 k-points, bands at 2 k-points) and 65 s (16 k-points, bands at 3 k-points) on 16 vCPUs (Intel Xeon).", "HSE06+SOC single point with band energies (44 atoms, 7 k-points, bands at 2 k-points): 4.2 min on 16 vCPUs (AMD EPYC).", "Together these used 1.7 vCPU-hours."]}}